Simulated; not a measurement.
{"material": "amorphous SiO₂/largely crystalline HfO₂ with an oxide layer of 75% P and 25% Po", "family": "dipole layers between amorphous silica and largely crystalline hafnia", "design": {"dopant": "P", "codopant": "Po", "share": 25}, "added_cations_1e14_per_cm2": {"P": 5.44, "Po": 1.81}, "method": "Learned potentials made this structure. NEP89 quenched the two films, and PET-MAD relaxed them, and then, with every mass set to 25 u, melted the middle of the stack at 5000 K, held it at 3200 K for 4.5 ps, cooled it to 1400 K in 9 ps and then to 100 K, and relaxed it. r²SCAN at 500 eV (PAW, Γ point, dipole correction) then relaxed it for up to 12 steps, towards 0.12 eV/Å. Atoms tagged 0 stayed where the potentials put them, and those tagged 2 moved as one body. The undoped stacks' and crystalline oxides' values were calculated beforehand in the DFT code, with the same PAW files. A threshold shift is the vacuum step of a blank, which is the same stack with a layer of HfO₂, less this stack's. In trials with P alone, no chain of bonds joined the silica to the hafnia in 3 of 16 cells. The shift of such a cell is that of two separate faces with the oxide between them, and not of a bonded gate stack.", "check_against_measurements": "This method missed its check: for six elements, differences between mean shifts were 0.32 V off, where 0.25 was allowed and predicting no change gives 0.44. That supports a large change's direction, and not its size. The other quantities are unchecked. No measured shift was compared for P. No measured shift was compared for Po.", "limits": "There is no silicon channel, gate metal or fixed charge, and the layer was put at the interface by hand. The potentials have no explicit long-range electrostatics. PET-MAD's energies favour large dipoles more than r²SCAN's do, so it probably exaggerates differences between layers. The slab's free faces can set its gap. The melt's height is fixed by an assumed volume for each oxide, which the added thickness mostly repeats.", "note": "This is one small glass. Its step scatters from glass to glass by 0.6 to 1.2 V, depending on the layer, so only the mean of many is a prediction. A state's shares are as the DFT code divides it among the atoms, and another division would give other shares.", "zero_of_the_shifts": "The blank only adds HfO₂ to HfO₂, which should shift nothing, yet its vacuum step lies 0.26 ± 0.05 V from that of the stack with no layer, for an unknown cause. So the zero of these shifts is unsure by about that much, and those from the blank were mostly more negative than the measured ones.", "threshold_shift_of_all_cells_V": {"mean": -1.216, "standard_error": 0.086, "cells": 121, "mean_from_the_stack_with_no_layer": -0.967}, "r2SCAN": {"vacuum_step_hafnia_less_silica_eV": 1.056, "slab_gap_eV": 1.597, "highest_filled_state_shares": {"O": 0.96, "Si": 0.0, "Hf": 0.04, "P": 0.0, "Po": 0.0}, "lowest_empty_state_shares": {"O": 0.44, "Si": 0.02, "Hf": 0.0, "P": 0.01, "Po": 0.54}, "threshold_shift_V": -2.351, "largest_force_left_eV_per_angstrom": 0.037, "dopants": {"P": {"effective_coordination_number": 3.92, "oxygen_bond_angstrom": 1.538, "share_of_its_oxygens_on_Si": 0.26, "share_of_its_oxygens_on_Hf": 0.57}, "Po": {"effective_coordination_number": 3.81, "oxygen_bond_angstrom": 2.098, "share_of_its_oxygens_on_Si": 0.57, "share_of_its_oxygens_on_Hf": 0.0}}, "Si_O_Si_bridges": 42, "oxygens_on_one_Si": 12, "O_O_bonds": 0}, "structure_from_the_learned_potentials": {"cell_angstrom": [10.5, 10.5, 30.0], "elements": "O O Si O O O O Si O O O Si O O O Si O Si Si O O O O O O O Si O Si Si O O O Si O O Si O Si O Si O O O O Si O O Si O Si O O O O Si O O Si O O Si Si O O Si Si O Si Si O O O O Hf O O O O O O O O O Hf Hf O Hf Hf O O Hf O Hf O O O Hf O Hf Hf O O O O O O Hf Hf O O O Hf Hf O O Hf O Hf O O Hf O O O Hf O O O O Hf Hf O Hf O O O Hf O O O O Hf Hf P O O O P P O O O O P O O O O P O O Po O O Po O O O P O", "tags": "100010011000011001001011001001101010111110011001111100111000010011110011221211122212221211122112112121212221221112121211222212211112221121112121111111111111111111111111111", "positions_angstrom": [[6.391, 9.098, 9.794], [10.329, 9.98, 5.363], [3.38, 1.358, 6.066], [6.757, 5.049, 8.26], [0.504, 1.074, 14.586], [6.169, 8.656, 5.563], [4.841, 9.188, 7.745], [1.296, 7.86, 10.487], [8.106, 7.375, 10.245], [3.032, 5.545, 5.138], [8.821, 7.913, 5.439], [7.364, 7.682, 6.106], [7.902, 3.769, 6.291], [0.042, 6.873, 10.104], [3.421, 2.22, 10.536], [0.332, 0.782, 6.182], [10.494, 8.426, 7.471], [4.218, 2.095, 9.061], [10.331, 9.633, 8.561], [9.469, 2.91, 8.287], [8.941, 5.146, 9.675], [4.723, 3.605, 8.887], [5.171, 5.886, 10.097], [5.377, 0.955, 9.176], [10.488, 4.592, 6.583], [1.016, 7.548, 5.172], [9.954, 3.863, 9.496], [3.54, 8.05, 5.8], [9.413, 3.357, 6.727], [3.786, 6.262, 10.889], [10.367, 3.64, 13.431], [0.295, 0.471, 7.785], [9.539, 1.24, 12.467], [10.304, 8.426, 5.841], [3.044, 4.849, 11.184], [1.853, 0.997, 5.746], [9.775, 0.43, 13.836], [6.066, 1.195, 11.923], [3.461, 3.395, 11.739], [9.957, 3.141, 10.902], [1.403, 3.743, 13.97], [9.912, 2.078, 5.859], [6.963, 6.157, 5.803], [6.685, 3.58, 10.488], [0.888, 4.496, 9.049], [3.625, 4.202, 5.904], [1.872, 6.428, 7.304], [0.909, 9.253, 9.739], [7.711, 8.495, 9.137], [3.996, 9.68, 10.466], [5.872, 4.548, 9.486], [7.793, 3.149, 12.679], [3.558, 1.579, 7.673], [3.666, 2.724, 5.215], [4.966, 3.478, 12.382], [5.086, 9.857, 9.235], [1.243, 7.924, 12.073], [4.324, 0.111, 5.599], [2.386, 6.914, 5.82], [5.187, 4.408, 6.272], [7.48, 7.823, 7.706], [1.171, 8.705, 13.477], [4.714, 9.126, 6.144], [2.556, 3.998, 7.128], [10.175, 9.391, 13.546], [9.384, 2.857, 12.394], [6.392, 2.773, 11.899], [2.388, 3.007, 12.883], [6.7, 4.818, 6.649], [1.29, 4.928, 7.539], [5.574, 9.256, 13.264], [8.821, 9.668, 9.102], [6.41, 5.711, 24.798], [1.16, 8.465, 23.037], [6.248, 3.862, 17.348], [1.152, 5.737, 22.846], [0.727, 9.658, 16.573], [9.884, 4.608, 21.277], [10.411, 2.049, 17.212], [4.664, 8.467, 23.025], [4.663, 0.492, 22.84], [6.411, 0.461, 24.793], [7.974, 0.79, 17.142], [2.908, 5.712, 24.792], [9.913, 9.585, 23.335], [8.158, 1.748, 24.43], [2.98, 4.423, 21.187], [8.159, 6.997, 24.427], [0.987, 3.722, 20.452], [2.253, 2.065, 20.432], [1.061, 10.394, 18.822], [4.66, 1.75, 24.424], [4.659, 3.215, 23.035], [4.599, 5.424, 20.679], [2.136, 4.357, 18.877], [9.91, 8.15, 24.862], [4.21, 6.99, 19.628], [1.483, 1.06, 16.266], [6.408, 8.152, 24.849], [4.714, 10.253, 20.523], [4.66, 7.002, 24.419], [9.693, 8.736, 18.466], [6.408, 2.902, 24.859], [6.427, 4.716, 21.135], [1.156, 3.212, 23.034], [9.907, 5.708, 24.798], [8.166, 8.462, 23.037], [3.659, 2.702, 19.093], [9.905, 4.332, 23.327], [9.907, 2.9, 24.855], [6.466, 9.402, 21.079], [4.191, 9.603, 18.692], [8.375, 9.092, 20.212], [2.907, 4.333, 23.327], [10.03, 9.575, 21.193], [2.913, 8.151, 24.848], [1.092, 0.414, 20.769], [9.913, 0.459, 24.806], [0.961, 3.882, 17.345], [0.679, 5.642, 16.285], [2.908, 2.901, 24.854], [2.913, 9.584, 23.323], [8.166, 0.486, 22.849], [4.661, 5.737, 22.842], [8.104, 7.001, 19.942], [1.158, 1.748, 24.426], [2.914, 0.46, 24.791], [7.207, 7.651, 15.043], [5.132, 1.931, 17.563], [8.229, 0.416, 19.554], [8.221, 5.15, 20.342], [6.41, 4.333, 23.329], [8.156, 3.208, 23.035], [1.157, 6.999, 24.426], [10.277, 1.991, 20.333], [6.634, 5.68, 16.626], [8.157, 5.736, 22.845], [3.656, 7.884, 18.004], [10.1, 4.081, 18.827], [7.612, 3.594, 18.813], [1.156, 0.49, 22.845], [2.428, 2.253, 17.612], [6.417, 9.584, 23.324], [8.992, 2.0, 18.703], [7.573, 1.362, 15.826], [8.347, 0.701, 14.66], [4.267, 7.064, 12.202], [4.904, 4.342, 18.844], [9.191, 6.332, 10.659], [6.124, 6.905, 15.841], [4.914, 1.607, 20.139], [1.945, 5.319, 14.162], [1.115, 7.574, 14.676], [1.592, 3.162, 15.452], [0.581, 9.14, 18.032], [1.631, 8.036, 18.25], [2.455, 9.676, 13.528], [4.896, 3.283, 15.639], [3.586, 0.995, 15.628], [4.787, 1.818, 16.038], [9.066, 6.028, 12.085], [7.586, 2.888, 15.952], [4.219, 0.015, 12.392], [6.045, 0.993, 15.432], [2.702, 7.163, 10.061], [6.178, 7.323, 13.027], [5.343, 7.785, 16.79], [5.233, 6.375, 14.632], [2.933, 6.704, 16.173], [1.711, 6.322, 15.372], [2.835, 9.847, 21.187]]}, "structure_after_r2SCAN": {"cell_angstrom": [10.5, 10.5, 30.0], "elements": "O O Si O O O O Si O O O Si O O O Si O Si Si O O O O O O O Si O Si Si O O O Si O O Si O Si O Si O O O O Si O O Si O Si O O O O Si O O Si O O Si Si O O Si Si O Si Si O O O O Hf O O O O O O O O O Hf Hf O Hf Hf O O Hf O Hf O O O Hf O Hf Hf O O O O O O Hf Hf O O O Hf Hf O O Hf O Hf O O Hf O O O Hf O O O O Hf Hf O Hf O O O Hf O O O O Hf Hf P O O O P P O O O O P O O O O P O O Po O O Po O O O P O", "tags": "100010011000011001001011001001101010111110011001111100111000010011110011221211122212221211122112112121212221221112121211222212211112221121112121111111111111111111111111111", "positions_angstrom": [[6.395, 9.082, 9.794], [10.329, 9.98, 5.363], [3.38, 1.358, 6.066], [6.757, 5.049, 8.26], [0.739, 0.934, 14.537], [6.169, 8.656, 5.563], [4.841, 9.188, 7.745], [1.338, 7.826, 10.413], [8.102, 7.332, 10.229], [3.032, 5.545, 5.138], [8.821, 7.913, 5.439], [7.364, 7.682, 6.106], [7.902, 3.769, 6.291], [0.039, 6.9, 9.999], [3.461, 2.178, 10.516], [0.332, 0.782, 6.182], [10.494, 8.426, 7.471], [4.244, 2.079, 9.055], [10.331, 9.633, 8.561], [9.469, 2.91, 8.287], [8.972, 5.118, 9.686], [4.723, 3.605, 8.887], [5.207, 5.845, 10.132], [5.408, 0.943, 9.144], [10.488, 4.592, 6.583], [1.016, 7.548, 5.172], [9.981, 3.834, 9.509], [3.54, 8.05, 5.8], [9.413, 3.357, 6.727], [3.775, 6.214, 10.861], [10.478, 3.549, 13.418], [0.295, 0.471, 7.785], [9.68, 1.16, 12.468], [10.304, 8.426, 5.841], [3.048, 4.792, 11.138], [1.853, 0.997, 5.746], [9.987, 0.312, 13.812], [6.078, 1.186, 11.91], [3.523, 3.356, 11.706], [10.028, 3.08, 10.89], [1.522, 3.617, 13.958], [9.912, 2.078, 5.859], [6.963, 6.157, 5.803], [6.754, 3.536, 10.438], [0.902, 4.482, 9.044], [3.625, 4.202, 5.904], [1.872, 6.428, 7.304], [0.944, 9.246, 9.71], [7.713, 8.478, 9.147], [4.015, 9.681, 10.467], [5.896, 4.518, 9.49], [7.889, 3.076, 12.621], [3.558, 1.579, 7.673], [3.666, 2.724, 5.215], [5.046, 3.513, 12.288], [5.094, 9.849, 9.24], [1.33, 7.781, 11.994], [4.324, 0.111, 5.599], [2.386, 6.914, 5.82], [5.187, 4.408, 6.272], [7.48, 7.823, 7.706], [1.309, 8.545, 13.416], [4.714, 9.126, 6.144], [2.556, 3.998, 7.128], [10.352, 9.282, 13.452], [9.484, 2.766, 12.395], [6.464, 2.743, 11.868], [2.492, 2.89, 12.849], [6.7, 4.818, 6.649], [1.29, 4.928, 7.539], [5.733, 9.113, 13.098], [8.828, 9.649, 9.115], [6.761, 5.448, 24.69], [1.511, 8.202, 22.929], [6.498, 3.684, 17.256], [1.503, 5.474, 22.738], [0.992, 9.469, 16.451], [10.215, 4.395, 21.203], [10.629, 1.899, 17.172], [5.015, 8.204, 22.918], [5.014, 0.229, 22.733], [6.762, 0.198, 24.685], [8.163, 0.618, 17.12], [3.259, 5.449, 24.684], [10.264, 9.322, 23.227], [8.51, 1.485, 24.322], [3.395, 4.121, 21.043], [8.51, 6.734, 24.32], [1.314, 3.521, 20.421], [2.552, 1.842, 20.334], [1.355, 10.272, 18.654], [5.011, 1.486, 24.316], [5.01, 2.952, 22.927], [4.957, 5.233, 20.606], [2.367, 4.218, 18.818], [10.261, 7.886, 24.754], [4.501, 6.807, 19.57], [1.688, 0.919, 16.276], [6.759, 7.889, 24.741], [5.049, 10.073, 20.456], [5.011, 6.739, 24.311], [9.974, 8.587, 18.362], [6.759, 2.639, 24.751], [6.771, 4.485, 21.008], [1.507, 2.95, 22.926], [10.258, 5.445, 24.69], [8.517, 8.199, 22.929], [3.939, 2.551, 19.044], [10.256, 4.068, 23.22], [10.258, 2.637, 24.747], [6.779, 9.164, 20.981], [4.495, 9.424, 18.601], [8.696, 8.88, 20.163], [3.258, 4.07, 23.22], [10.391, 9.334, 21.079], [3.264, 7.888, 24.741], [1.425, 0.184, 20.675], [10.264, 0.196, 24.699], [1.159, 3.759, 17.332], [0.849, 5.511, 16.237], [3.259, 2.638, 24.747], [3.264, 9.321, 23.216], [8.517, 0.223, 22.742], [5.012, 5.474, 22.734], [8.439, 6.788, 19.861], [1.509, 1.485, 24.319], [3.266, 0.197, 24.683], [7.305, 7.462, 14.821], [5.345, 1.8, 17.441], [8.529, 0.208, 19.526], [8.577, 4.94, 20.247], [6.761, 4.07, 23.221], [8.508, 2.945, 22.927], [1.508, 6.736, 24.318], [10.602, 1.798, 20.251], [6.847, 5.476, 16.411], [8.508, 5.473, 22.738], [3.929, 7.717, 17.974], [10.303, 3.931, 18.801], [7.86, 3.386, 18.668], [1.507, 0.227, 22.738], [2.677, 2.135, 17.542], [6.768, 9.321, 23.216], [9.246, 1.8, 18.69], [7.782, 1.164, 15.789], [8.571, 0.472, 14.651], [4.236, 7.027, 12.17], [5.182, 4.193, 18.716], [9.236, 6.331, 10.63], [6.277, 6.7, 15.69], [5.214, 1.417, 20.016], [2.078, 5.185, 14.095], [1.257, 7.42, 14.599], [1.749, 3.032, 15.422], [0.858, 8.981, 17.923], [1.903, 7.886, 18.184], [2.627, 9.48, 13.421], [5.149, 3.095, 15.461], [3.804, 0.843, 15.502], [5.013, 1.658, 15.919], [9.166, 6.057, 12.063], [7.818, 2.686, 15.826], [4.324, -0.108, 12.431], [6.265, 0.78, 15.369], [2.73, 7.106, 9.961], [6.185, 7.152, 12.92], [5.557, 7.571, 16.684], [5.307, 6.201, 14.516], [3.111, 6.568, 16.073], [1.873, 6.185, 15.316], [3.166, 9.632, 21.064]]}, "run_times": ["melt and quench of 2 cells with the learned potential PET-MAD, 64 runs (171 atoms): 2,550 to 6,141 s each on 4 vCPUs (AMD EPYC, Intel Xeon).", "r²SCAN relaxation, 126 runs (171 atoms): 370 to 3,231 s each on 16 vCPUs (AMD EPYC, Intel Xeon).", "HSE06 single point, 4 runs (171 atoms): 713 to 1,000 s each on 16 vCPUs (AMD EPYC)."]}